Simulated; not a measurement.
{"formula": "RbCuO2", "space_group": "Cmcm", "property": "band gap under pressure", "method": {"name": "r²SCAN, from cells of slightly less and more volume with the shape and atoms relaxed, at 0 K", "program": "dft", "known_error": "In our tests of r²SCAN on nine mostly stiff crystals without moments, the gap's dE/d ln V was on average 1.0 eV from the measured one and its dE/dP 7 meV per GPa, though a soft crystal's error per GPa can be many times that."}, "notes": ["The remaining notes are on the crystal's structure and ground state.", "In our tests on oxides and fluorides of Cu or Ag that is beyond divalent, the gap in r²SCAN was typically 45 to 65% narrower than HSE06's, which may itself be too wide."], "caution": "Some of these results are doubtful; see the notes after them.", "values": {"gap_slope_with_pressure_meV_per_GPa": 11.1, "gap_slope_with_log_volume_eV": -0.32, "least_direct_gap_slope_with_log_volume_eV": -0.32, "hydrostatic_bulk_modulus_GPa": 29.0}, "structure": {"cell": {"a": 4.84, "b": 11.878, "c": 5.407}, "sites": [["Rb", "4c", 0, 0.1915, 0.25], ["Cu", "4c", 0, 0.498, 0.25], ["O", "8f", 0, 0.3976, -0.0038]], "relaxed_in": "r²SCAN", "starting_structure": "a measured one from the Crystallography Open Database"}, "ground_state": {"method": "r²SCAN", "program": "dft", "energy_above_hull_meV_per_atom": 0, "band_gap_eV": 1.32, "magnetic_order": "none"}, "notes_on_the_results": {"notes": ["With 2% less and more volume (steps of 0.02 in ln V), and the shape and atoms relaxed, the pressure changes by +0.60 and −0.56 GPa, which is a bulk modulus of 29.0 GPa. Each 1% of volume changes a by 0.91%, b by 0.01% and c by 0.08%.", "The r²SCAN gap changes by +7 meV when squeezed and by −6 meV when stretched, so dE/d ln V is −0.32 eV and dE/dP is 11.1 meV per GPa.", "The least direct gap changes by +6 meV when squeezed and by −7 meV when stretched, so its dE/d ln V is −0.32 eV and its dE/dP is 11.1 meV per GPa.", "A slope of under 1 eV in the volume is within the method's error, so even its sign is unsure."]}, "run_times": {"this_property": ["r²SCAN relaxation in a fixed cell, 8 runs (8 atoms, 300 k-points): from 7 s (1 step) to 13 s (3 steps) on 16 vCPUs (AMD EPYC), summing to 74 s.", "r²SCAN single point with band energies, 3 runs (8 atoms, 72 k-points, bands at 52 k-points): 7 to 9 s each on 4 vCPUs (AMD EPYC), summing to 25 s.", "Together these used 21 vCPU-minutes."]}}